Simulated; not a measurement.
{"formula": "SrPd3Sb2", "space_group": "C2/m", "property": "orbital make-up of the electronic states", "method": {"name": "r²SCAN, with Löwdin's projections of the states", "program": "our DFT code", "known_error": "In our tests on 61 crystals, our DFT code and VASP agreed within 0.05 eV on a centre and 1 point on a share nine times in ten, but another choice of orbitals often changes a share by 10 to 60% of itself, and typically moves a centre by 0.1 eV, or by 0.3 for an early metal's d and 0.7 for a metal's p."}, "notes": ["Our DFT code projects the states on free atoms' orbitals, made orthogonal by Löwdin's method, and our own script averages over energy, so counts and shares are approximate.", "A shell's centre is the mean energy of the middle 80% of its filled states, over all its element's atoms, and its marks are the means around their 10% and 90% points. Its count includes its share of the bonds, so a formally empty shell has one too.", "Energies are from the Fermi level, and states are counted down to −12 eV, or −17 for Sb 5s and Sb 5p. A shell may have gaps between its marks, so its centre is a mean and needn't be a level. Weight in a distant band can pull a mark far out, and the centre too.", "Densities of states are of both spins, and are converged to about 5%, except beside narrow peaks and in dips. Those at the Fermi level are averaged over about 0.1 eV, so beside a steep edge they take in its tail.", "The rest of the states lies in shells that aren't named, such as most elements' outer s, or in no orbital, as between the atoms. Most metals' empty p shells aren't projected on, so their neighbours' counts and shares take in part of that weight.", "The empty d shell of Sr is projected on for the shares, and not for the counts.", "The d shell of Sr is wide enough to take in part of the neighbours' states, so its weight at the Fermi level can be too high.", "These states are calculated without spin–orbit coupling, which would split Sb 5p."], "structure": {"cell": {"a": 17.672, "b": 4.349, "c": 10.565, "beta": 106.72}, "sites": [["Sr", "2a", 0, 0, 0], ["Sr", "4i", 0.1573, 0, 0.702], ["Pd", "2d", 0, 0.5, 0.5], ["Pd", "4i", 0.0517, 0, 0.3226], ["Pd", "4i", 0.2186, 0, 0.3905], ["Pd", "4i", 0.3253, 0, 0.0376], ["Pd", "4i", 0.3753, 0, 0.8041], ["Sb", "4i", 0.1986, 0, 0.1263], ["Sb", "4i", 0.3613, 0, 0.5497], ["Sb", "4i", 0.4662, 0, 0.227]], "relaxed_in": "r²SCAN", "starting_structure": "a calculated one from the Alexandria database"}, "values": {"filled_shells": {"Pd 4d": {"electrons_per_atom": 9.4, "centre_eV": -3.04, "lower_mark_eV": -4.7, "upper_mark_eV": -1.6}, "Sb 5s": {"electrons_per_atom": 1.6, "centre_eV": -9.87, "lower_mark_eV": -11.1, "upper_mark_eV": -4.3}, "Sb 5p": {"electrons_per_atom": 3.7, "centre_eV": -3.38, "lower_mark_eV": -5.6, "upper_mark_eV": -0.6}}, "states_at_the_fermi_level_per_eV_per_atom": 0.45, "mean_states_per_eV_per_atom_in_ranges_from_the_fermi_level": {"−1.5 to 0 eV": 0.55, "−0.3 to 0 eV": 0.45, "0 to 0.3 eV": 0.42, "0 to 1.5 eV": 0.31}, "shares_at_the_fermi_level_percent": {"Sb 5p": 41, "Pd 4d": 37, "Sr 4d": 11, "Sb 5s": 3, "the rest": 8}, "states_at_the_fermi_level_per_eV_per_atom_of_its_element": {"Sr 4d": 0.3, "Pd 4d": 0.34, "Sb 5s": 0.037, "Sb 5p": 0.56}}, "ground_state": {"method": "r²SCAN", "program": "our DFT code", "energy_above_hull_meV_per_atom": 0, "magnetic_order": "none"}, "notes_on_the_results": {"notes": ["Within 1.5 eV of the Fermi level the density of states, per eV and atom and averaged over about 0.1 eV, is highest (0.63) at −1.35 eV. Within 1.5 eV of the Fermi level it is lowest (0.24) at +0.95 eV."]}, "run_times": {"this_property": ["Our DFT code, r²SCAN single point with density of states, 2 runs (18 atoms, 324 k-points, 1,792-point k-mesh for the density of states): 2.5 to 5.5 min each on 16 vCPUs.", "Of these, the runs added for the analysis of the shells (methods run: r²SCAN) used 40 vCPU-minutes.", "Of these, the runs added for the analysis of the Fermi level (methods run: r²SCAN) used 88 vCPU-minutes.", "A calculation may also rest on runs that weren't added for it."]}}